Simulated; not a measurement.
{"formula": "Hf4Ni3As8", "space_group": "P-4m2", "property": "plasma frequency and Fermi velocity", "method": {"name": "r²SCAN", "program": "The DFT code and BoltzTraP2 26.3.1", "known_error": "In our tests on 28 metals, its plasma frequencies missed the measured ones by 13% in the median and were mostly too high, most of all in the magnets Fe and FeSn, at 1.7 and 2.6 times the measured."}, "notes": ["BoltzTraP2 interpolated the bands from 546 irreducible k-points. The sums over the Fermi surface are at 300 K, without spin–orbit coupling. The plasma frequency is Drude's, unscreened. All electrons are taken to have one mean free path λ, which isn't calculated. Correlations that make electrons heavier are left out."], "structure": {"cell": {"a": 3.806, "c": 17.314}, "sites": [["Hf", "2g", 0, 0.5, 0.1328], ["Hf", "2g", 0, 0.5, 0.6231], ["Ni", "1a", 0, 0, 0], ["Ni", "1b", 0.5, 0.5, 0], ["Ni", "1c", 0.5, 0.5, 0.5], ["As", "2e", 0, 0, 0.2549], ["As", "2f", 0.5, 0.5, 0.2552], ["As", "2g", 0, 0.5, 0.4282], ["As", "2g", 0, 0.5, 0.918]], "relaxed_in": "r²SCAN", "starting_structure": "a calculated one from the Materials Project"}, "values": {"plasma_frequency_eV": 4.19, "rms_fermi_velocity_1e5_m_per_s": 6.63, "resistivity_times_mean_free_path_1e-16_ohm_m2": 20.4, "lowest_plasma_frequency_eV": 1.86, "highest_plasma_frequency_eV": 4.96, "resistivity_times_mean_free_path_along_best_axis_1e-16_ohm_m2": 14.9, "resistivity_times_mean_free_path_along_worst_axis_1e-16_ohm_m2": 78.8}, "ground_state": {"method": "r²SCAN", "program": "dft", "energy_above_hull_meV_per_atom": 36, "magnetic_order": "none"}, "notes_on_the_results": {"notes": ["The plasma frequency is 4.96 eV in the ab plane and 1.86 along c, with a root mean square of 4.19. On their own k-mesh, these sums have 0.26 states per eV and atom at the Fermi level.", "The resistivity times λ is 14.9 × 10⁻¹⁶ Ω m² in the ab plane and 78.8 along c, with a harmonic mean of 20.4."]}, "run_times": {"this_property": ["r²SCAN single point with band energies, 7 runs (15 atoms, 200 k-points): from 36 s (bands at 44 k-points) to 2.6 min (bands at 320 k-points) on 16 vCPUs (Intel Xeon), summing to 9.6 min.", "BoltzTraP2, band interpolation and Boltzmann transport, 4 runs (15 atoms, 10 bands): from 5 s (44 irreducible k-points) to 9 s (225 irreducible k-points) on 4 vCPUs (AMD EPYC), summing to 27 s.", "Together these used 2.6 vCPU-hours."]}}